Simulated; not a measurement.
{"formula": "Ta5Ge3", "space_group": "I4/mcm", "property": "relaxed structure and ground state", "method": {"name": "OFR2", "program": "VASP 6.6.1", "in_general": "The crystal is relaxed with density functional theory in VASP, a plane-wave PAW code, using OFR2, a meta-GGA functional that takes the density's Laplacian in place of the orbitals' kinetic energy, with spin. DFT starts from a learned potential's guess (PET-MAD or PET-OMat) where that lies near the starting structure, and from the starting structure too where the guess goes far. A few collinear magnetic orders are tried wherever a moment survives, and the relaxation keeps the starting symmetry unless such an order lowers it. All this is at 0 K, for perfectly ordered crystals, without zero-point energy, spin–orbit coupling, a Hubbard U or long-range dispersion forces. VASP gives the energies, forces and stresses, and our own optimiser moves the atoms and the cell, with the stress corrected for the finite cutoff. In our tests 14 of 17 magnets with up to four atoms gave a result, for 4 to 38 core-hours each, and most larger ones hadn't after three hours on 16 CPUs. Its stress missed its energy's slope by enough to move the volumes of elemental H, Mn and Fe by 4 to 5%, and its forces on Zr were noisy by up to 0.08 eV/Å. Two elements that it doesn't take here converged in it to energies that seem too low by over 0.1 eV per atom, and a compound could do the same.", "caveats": ["In our tests this functional took one or more elements, which it isn't run on, to energies that seem too low by over 0.1 eV per atom. A compound could do the same."]}, "structure": {"cell": {"a": 6.602, "c": 11.963}, "sites": [["Ta", "4c", 0, 0, 0], ["Ta", "16l", 0.1604, 0.6604, 0.1544], ["Ge", "4a", 0, 0, 0.25], ["Ge", "8h", 0.3637, 0.8637, 0]], "relaxed_in": "OFR2", "starting_structure": "a calculated one from the Materials Project", "before_relaxation": {"space_group": "I4/mcm", "cell": {"a": 6.635, "c": 12.017}, "sites": [["Ta", "4c", 0, 0, 0], ["Ta", "16l", 0.1608, 0.6608, 0.1538], ["Ge", "4a", 0, 0, 0.25], ["Ge", "8h", 0.3641, 0.8641, 0]]}}, "values": {"volume_Å3_per_atom": 16.29, "density_g_per_cm3": 14.3, "formation_energy_eV_per_atom": -0.383, "band_gap_eV": 0.0, "magnetic_order": "none"}, "notes_on_the_results": {"notes": ["Relaxed Ta₅Ge₃: space group I4/mcm, 16 atoms in the primitive cell, 16.29 Å³ per atom, 14.30 g/cm³", "Neighbours: Ta1 has 6 Ge (4 at 2.56 and 2 at 2.99 Å) and 8 Ta at 3.09 Å. Ta2 has 5 Ge (1 at 2.65, 2 at 2.70 and 2 at 2.73 Å) and 10 Ta (6 at 2.83 to 3.12 and 4 at 3.51 Å). Ge1 has 10 Ta (8 at 2.73 and 2 at 2.99 Å). Ge2 has 1 Ge at 2.54 Å and 8 Ta (2 at 2.56, 2 at 2.65 and 4 at 2.70 Å).", "Formation energy: −0.383 eV per atom, from bcc Ta (space group Im-3m) and Ge (space group Fd-3m).", "Magnetism: no moments. No lower state came from starting with parallel spins.", "Band gap (OFR2): none, so it is a metal. The density of states at the Fermi level, averaged over about 0.1 eV, is 0.42 per eV per atom."]}, "run_times": {"this_calculation": ["VASP, OFR2 single point, 2 runs (16 atoms, light settings): 5.0 min (5×5×5 k-mesh) and 9.1 min (16 k-points, spin-polarised) on 4 vCPUs.", "VASP, OFR2 single point, 2 runs (16 atoms): 5.9 min (5×5×5 k-mesh, spin-polarised, light settings) and 6.8 min (200 k-points) on 16 vCPUs.", "The learned potential PET-OMat, finite-difference Hessian to precondition DFT's relaxation, 2 runs (16 atoms): 8 to 11 s each on 4 vCPUs (AMD EPYC).", "VASP, OFR2 relaxation, 2 runs (16 atoms): 9.2 min (75 k-points, 4 steps) and 15 min (200 k-points, 3 steps) on 16 vCPUs.", "VASP, OFR2 single point with band energies (16 atoms, 200 k-points, bands at 61 k-points): 19 min on 16 vCPUs (AMD EPYC).", "Together these used 16 vCPU-hours."]}}